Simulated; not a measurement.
{"formula": "KNdS2", "space_group": "R-3m", "property": "dielectric response", "method": {"name": "r²SCAN perturbation theory for the field, and r²SCAN+rVV10 finite displacements for the vibrations, at 0 K", "program": "our DFT code", "known_error": "In our tests against measurements, in r²SCAN, electronic permittivities of main-group and closed-shell compounds were typically 4% too high (65 crystals), and static ones under 20 were 4% off (85, mostly measured at room temperature), but no tested crystal had 4f in the core without being an oxide."}, "notes": ["The indices and the reflectance, at normal incidence, hold well below the gap and above the vibrations, and the polarisability is by Clausius and Mossotti's relation. A single permittivity is a mean over directions, and the single index and the reflectance follow from the mean electronic permittivity. The principal indices are listed lowest first, and the birefringence is their spread.", "Tensors have x along a and y in the plane of a and b, and a Born tensor is that of the atom at its site's listed position, with a row for each direction of the field.", "The listed frequencies are harmonic, at Γ and transverse, with each degenerate set given once. Stability away from Γ wasn't calculated.", "The remaining notes are on the crystal's structure and ground state.", "Nd is calculated as trivalent, with its 4f electrons held in the core, so their moment and levels are left out. Its PAW file is pslibrary's, regenerated with an added f projector that was set by agreement with VASP.", "The gap in r²SCAN+rVV10 is usually too narrow, but the 4f levels that are left out, above all Pr's and Tb's, can really lie inside a wide gap, and make the real one narrower still."], "caution": "The crystal's structure or ground state is in some doubt; see the notes after the results.", "structure": {"cell": {"a": 4.17, "c": 21.857}, "sites": [["K", "3a", 0, 0, 0], ["Nd", "3b", 0, 0, 0.5], ["S", "6c", 0, 0, 0.237]], "relaxed_in": "r²SCAN+rVV10", "starting_structure": "a measured one from the Crystallography Open Database"}, "values": {"static_permittivity": 12.0, "electronic_permittivity": 4.58, "ionic_permittivity": 7.39, "refractive_index": 2.14, "principal_refractive_indices": [1.946, 2.232, 2.232], "birefringence": 0.286, "reflectance_below_the_gap": 0.132, "electronic_polarisability_Å3_per_formula_unit": 14.3, "static_permittivity_tensor": [[14.4, 0, 0], [0, 14.4, 0], [0, 0, 7.19]], "electronic_permittivity_tensor": [[4.98, 0, 0], [0, 4.98, 0], [0, 0, 3.79]], "born_charges_e": [{"site": "K", "mean": 1.22, "tensor": [[1.01, 0, 0], [0, 1.01, 0], [0, 0, 1.64]]}, {"site": "Nd", "mean": 3.65, "tensor": [[4.46, 0, 0], [0, 4.46, 0], [0, 0, 2.03]]}, {"site": "S", "mean": -2.43, "tensor": [[-2.73, 0, 0], [0, -2.73, 0], [0, 0, -1.84]]}], "infrared_active_frequencies_cm-1": [103, 164, 176, 231], "permittivity_that_each_adds": [0.26, 0.55, 6.0, 0.58], "other_optical_frequencies_cm-1": [211, 263], "highest_polar_longitudinal_frequency_cm-1": 296}, "ground_state": {"method": "r²SCAN+rVV10", "program": "our DFT code", "energy_above_hull_meV_per_atom": 0, "magnetic_order_without_4f_moments": "none"}, "notes_on_the_results": {"notes": ["Of the 7.39 that the ions add to the mean permittivity, 6.00 comes from the vibration at 176 cm⁻¹ (kinetic energy 74% S and 17% Nd). The lowest vibration that adds 0.1 or more is at 103 cm⁻¹ (75% K and 25% Nd), and adds 0.26. The polar vibrations' mean frequency, weighted by what each adds and taken over inverse squares, is 172 cm⁻¹.", "The lowest optical vibration's kinetic energy is 75% K and 25% Nd, and the highest one's 100% S.", "The structure's symmetry forbids piezoelectricity.", "The remaining notes are on the crystal's structure and ground state.", "Learned potentials relaxed some other structures of this formula and put them higher, and DFT didn't calculate them, so one may still be lower."]}, "run_times": {"this_property": ["Our DFT code, r²SCAN+rVV10 finite-difference Γ-point phonons with their ground state (4 atoms, 108 k-points): 3.5 min on 4 vCPUs (AMD EPYC).", "Our DFT code, r²SCAN DFPT permittivity and Born charges with their ground state (4 atoms, 108 k-points, 144-point k-mesh for the field's response in a reduced basis, 400-point k-mesh for the sum of the electric susceptibility): 47 s on 4 vCPUs (AMD EPYC).", "Together these used 17 vCPU-minutes."]}}